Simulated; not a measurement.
{"formula": "La12ScCo7", "space_group": "R-3", "property": "relaxed structure and formation energy", "method": {"name": "r²SCAN", "program": "dft", "known_error": "On alloys and other crystals with few anions or none in our tests, it missed measured formation enthalpies by 0.05 eV per atom and volumes by 1.5% on average. Its competing phases and elements may have used any of our builds. Put on one zero, their energies agreed within 0.13 meV per atom in nine of ten, but about one magnetic run in fifty ended in another state."}, "notes": ["A learned potential took the relaxation's first steps, and DFT finished it. No distortion of lower symmetry was looked for, except any that an order of spins or orbitals brings, so the crystal may be unstable against one.", "The hull is built from a list of measured and predicted phases of these elements, in the same method. Most of those were relaxed by a learned potential and then loosely by DFT, which in a few left the potential's cell as it was.", "In our tests the cohesive energies of 22 transition metals missed by 0.4 eV per atom on average, and a compound carries its elements' errors in proportion.", "The states at the Fermi level are averaged over about 0.1 eV.", "A label such as La1 counts that element's sites, in the structure's order.", "The formation energy is relative to double hcp La, hcp Sc (ferromagnetic in r²SCAN, unlike the real metal; the moments lower that metal by about 40 meV per Sc atom) and ferromagnetic fcc Co (lower in r²SCAN than its usual form).", "Our list of phases has no other structure of this formula, so none was compared.", "r²SCAN puts the magnetic metals Cr, Fe and Co too low in energy beside many of their compounds, so one that has been made can seem unstable, most of all where that element is among its competing phases. In our tests, the formation energies of CoSb, Co₂P, Zr₂Co, HfCo₂, FeGe, FeSi and Cr₃Si lay about 0.1 to 0.2 eV per atom above measured ones, but those of Pt's alloys with Cr or Fe (CrPt₃, FePt, FePt₃ and Fe₃Pt) lay about as far below."], "values": {"formation_energy_eV_per_atom": 0.033, "energy_above_hull_meV_per_atom": 122, "cohesive_energy_eV_per_atom": 4.18, "band_gap_eV": 0.0, "states_at_fermi_level_per_eV_per_atom": 0.89, "unenhanced_sommerfeld_coefficient_mJ_per_K2_per_mol_of_atoms": 2.1, "density_g_per_cm3": 6.31, "volume_Å3_per_atom": 27.97, "magnetic_order": "none", "dimensions_of_bonding": 3, "is_polar": false, "nearest_neighbours_Å": {"La–Co": 2.55, "Sc–Co": 2.56}, "neighbours": {"La1": "3 Co (1 at 2.55, 1 at 2.72 and 1 at 2.92 Å) and 7 La at 3.55 to 3.91 Å", "La2": "3 Co (1 at 2.82, 1 at 2.87 and 1 at 2.95 Å), 1 Sc at 3.42 Å and 6 La at 3.70 to 3.86 Å [1 more Co at 3.55 Å]", "Sc": "6 Co at 2.56 Å and 6 La at 3.42 Å [distorted icosahedron]", "Co1": "6 La at 2.82 Å [octahedron, angles 82 to 98°]", "Co2": "5 La at 2.55 to 2.95 Å, 1 Sc at 2.56 Å and 2 Co at 2.97 Å"}, "lowest_mixture_of_other_formulas": [{"formula": "La4Co", "space_group": "I4_1/amd", "share_of_atoms": 0.583, "formation_energy_eV_per_atom": -0.05, "structure_is_from": "Alexandria"}, {"formula": "LaCo", "space_group": "P6_3/mmc", "share_of_atoms": 0.267, "formation_energy_eV_per_atom": -0.07, "structure_is_from": "our own calculations"}, {"formula": "ScCo2", "space_group": "Fd-3m", "share_of_atoms": 0.15, "formation_energy_eV_per_atom": -0.275, "structure_is_from": "the Materials Project"}], "energy_above_that_mixture_meV_per_atom": 122}, "structure": {"cell": {"a": 14.67, "c": 9.005}, "sites": [["La", "18f", -0.007, 0.4284, 0.3371], ["La", "18f", 0.0497, 0.1644, 0.2964], ["Sc", "3a", 0, 0, 0], ["Co", "3b", 0, 0, 0.5], ["Co", "18f", 0.0513, 0.1839, 0.9036]], "relaxed_in": "r²SCAN", "before_relaxation": {"source": "a calculated one from the Alexandria database", "space_group": "R-3", "cell": {"a": 14.677, "c": 8.956}, "sites": [["La", "18f", 0.0003, 0.4299, 0.334], ["La", "18f", 0.0449, 0.1647, 0.2938], ["Sc", "3a", 0, 0, 0], ["Co", "3b", 0, 0, 0.5], ["Co", "18f", 0.0464, 0.1843, 0.9032]]}}, "notes_on_the_results": {"notes": ["No lower state came from starting with parallel or opposed spins."]}, "run_times": {"relaxation_and_ground_state": ["The learned potential PET-OMat, first guess at the structure, which DFT may not use (20 atoms): 8 s on 4 vCPUs (AMD EPYC).", "r²SCAN single point, 2 runs (20 atoms): 39 s (4×4×4 k-mesh, light settings) and 3.4 min (3×3×3 k-mesh, spin-polarised) on 4 vCPUs (Intel Xeon).", "r²SCAN single point, 14 runs: from 29 s (20 atoms, 4×4×4 k-mesh, spin-polarised, light settings) to 6.4 min (40 atoms, 32 k-points, spin-polarised, light settings) on 16 vCPUs, summing to 25 min.", "r²SCAN relaxation (20 atoms, 80 k-points, 7 steps): 45 s on 16 vCPUs (Intel Xeon).", "r²SCAN single point with band energies (20 atoms, 5×5×5 k-mesh, bands at 89 k-points): 23 s on 16 vCPUs (AMD EPYC).", "Together these used 7.2 vCPU-hours."]}}